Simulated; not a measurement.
{"formula": "NaO2", "space_group": "Pnnm", "property": "lattice thermal conductivity", "of": {"temperature_K": 300}, "method": {"name": "the phonons' Boltzmann equation by relaxation times, with three-phonon and isotope scattering but none by spins, and wave-like tunnelling between branches, on forces from r²SCAN", "program": "The DFT code and phono3py 4.13, with our own scripts for the force constants", "known_error": "In our tests near 300 K, some in PBEsol, crystals that were too anharmonic for this method or had imaginary modes came out at 0.3 to 4 times the measured value."}, "notes": ["Wavevectors q are in the reciprocal axes of the conventional cell.", "The remaining notes are on the crystal's structure and ground state.", "Where the moments lie on non-metals, the gap in r²SCAN can be far narrower than a hybrid functional's.", "r²SCAN can choose the wrong magnetic order, or give one to a crystal that really has none."], "caution": "Some of these results are doubtful; see the notes after them.", "values": {"conductivity_W_per_m_K": null}, "structure": {"cell": {"a": 4.344, "b": 5.534, "c": 3.285}, "sites": [["Na", "2a", 0, 0, 0], ["O", "4g", 0.1119, 0.4177, 0]], "relaxed_in": "r²SCAN", "starting_structure": "a measured one from the Crystallography Open Database"}, "ground_state": {"method": "r²SCAN", "program": "dft", "energy_above_hull_meV_per_atom": 0, "magnetic_order": "antiferromagnetic"}, "notes_on_the_results": {"notes": ["The conductivity isn't settled, since the fitted force constants give imaginary phonons, among them a long sound wave of 4i cm⁻¹ at q = (0, 0, 1/13) (in the Brillouin zone of Pnnm), moving the atoms mostly along b, with 58% of its kinetic energy on O and 42% on Na, which may be the fit's error or a real instability.", "With the imaginary modes simply left out, phono3py gives 3.4 W/(m K) at 300 K, as a mean over directions, with principal values from 3.1 to 3.9. That is by relaxation times and tunnelling, and without four-phonon scattering. It may be far off, and counts as no value. In our test in DFT, five real crystals with modes of up to 110i cm⁻¹ came out at 0.3 to 1.9 times their measured conductivities.", "The forces are those of the antiferromagnetic state that was calculated, at 0 K. Its spins then have less symmetry than the crystal, so the fit averages the force constants over their domains, and misses the harmonic forces by 2.7%. Heat that the spins carry is left out, and so is their scattering of phonons. That scattering would lower the lattice's part, above all where the spins are disordered. In our test at 300 K, MnF₂, MnO and MnTe, and NiO and Fe₂O₃ with a U, came out at 0.7 to 1.4 times their measured conductivities, but Cr₂O₃ at 3.4 times.", "A separate calculation of its harmonic spectrum, by frozen waves, found no imaginary mode at its own wavevectors."]}, "run_times": {"this_property": ["Drawing of randomly displaced supercells: 1 s on 4 vCPUs (AMD EPYC).", "r²SCAN single point, 80 runs (spin-polarised): from 14 s (36 atoms, 9 k-points) to 1.9 min (60 atoms, 18 k-points) on 16 vCPUs (AMD EPYC), summing to 58 min.", "PBEsol single point (12 atoms, 60 k-points, spin-polarised): 9 s on 4 vCPUs (AMD EPYC).", "PBEsol relaxation, 2 runs (12 atoms, spin-polarised): 7 s (240 k-points, 2 steps) and 13 s (126 k-points, 8 steps) on 16 vCPUs (AMD EPYC).", "PBEsol single point with band energies, 2 runs (12 atoms, 240 k-points, spin-polarised): 8 s (bands at 40 k-points) and 15 s (bands at 226 k-points) on 16 vCPUs (AMD EPYC).", "phono3py, harmonic phonons, after a fit of force constants to given forces (6 atoms, 1,989 q-points): 13 s on 16 vCPUs (Intel Xeon).", "phono3py, phonon Boltzmann transport by relaxation times with three-phonon scattering, after a fit of force constants to given forces (6 atoms, 1,989 q-points): 2.6 min on 16 vCPUs (AMD EPYC).", "Together these used 16 vCPU-hours."]}}